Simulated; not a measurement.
{"formula": "NH4CrF4", "space_group": "P4_2/mbc", "property": "effective masses", "method": {"name": "r²SCAN+U+rVV10 without spin–orbit coupling or phonons, as the bare bands' conductivity masses, averaged over each edge's carriers at 300 K", "program": "The DFT code and BoltzTraP2 26.3.1"}, "notes": ["A carrier's mass is the harmonic mean over directions.", "The distance to the next band is the least at one k-point, among the states within 0.1 eV of the edge.", "The moments are held in their order, which a real crystal may have lost at 300 K. Another order, even of nearly the same energy, can halve or double a heavy mass.", "Values are capped at 50 mₑ. A heavier mass is only rough, and the interpolation's noise can make it far too light.", "These masses can depend strongly on the U, and with the same U two codes differed by a quarter in one of our tests. Real carriers in such a crystal may hop as small polarons, which are left out.", "The remaining notes are on the crystal's structure and ground state.", "In our tests on five chlorides and bromides, the gap in r²SCAN with a U was up to 1.5 eV too narrow. We have tested no fluoride, whose gap may be several eV too narrow.", "r²SCAN+U+rVV10 can choose the wrong magnetic order, or give one to a crystal that really has none."], "caution": "Some of these results are doubtful; see the notes after them.", "structure": {"cell": {"a": 5.187, "c": 12.849}, "sites": [["N", "4b", 0, 0, 0.25], ["H", "16i", 0.0017, 0.1634, 0.2045], ["Cr", "4c", 0, 0.5, 0], ["F", "8f", 0, 0.5, 0.1468], ["F", "8h", 0.1788, 0.179, 0]], "relaxed_in": "r²SCAN+U+rVV10 (U = 1 eV on Cr)", "starting_structure": "a guess, made by putting other elements into another crystal's structure, and relaxing or resizing it with learned potentials"}, "values": {"electron_mass_mₑ": 1.4, "electron_masses_by_direction_mₑ": {"in the ab plane": 0.92, "along c": "over 50"}, "electron_density_of_states_mass_mₑ": 3.2, "effective_density_of_conduction_states_at_300_K_per_cm3": 1.4e+20, "conduction_bottom_at": "Γ", "distance_to_the_next_conduction_band_of_its_spin_eV": 0.0, "hole_mass_mₑ": "over 50", "hole_masses_by_direction_mₑ": {"in the ab plane": "over 50", "along c": "over 50"}, "hole_density_of_states_mass_mₑ": 49, "effective_density_of_valence_states_at_300_K_per_cm3": 8.6e+21, "valence_top_at": "Γ", "distance_to_the_next_valence_band_of_its_spin_eV": 0.0}, "ground_state": {"method": "r²SCAN+U+rVV10", "program": "dft", "energy_above_hull_meV_per_atom": 0, "magnetic_order": "antiferromagnetic"}, "notes_on_the_results": {"notes": ["Electrons, whose edge lies at Γ: 0.92 mₑ in the ab plane and 13000 along c, with a harmonic mean of 1.37. Their density-of-states mass, with all bands and valleys, is 3.20 mₑ. Two bands of one spin meet at the edge, to within 5 meV.", "Holes, whose edge lies at Γ: 250 mₑ in the ab plane and 590 along c, with a harmonic mean of 310. Their density-of-states mass, with all bands and valleys, is 49.0 mₑ. Two bands of one spin meet at the edge, to within 5 meV."], "on_the_method": {"known_error": "We have no test on magnets or on bands as narrow as its holes', whose masses depend strongly on the functional and the U, and whose real carriers often hop as small polarons."}}, "run_times": {"this_property": ["r²SCAN+U+rVV10 single point with band energies, 5 runs (40 atoms, 100 k-points, spin-polarised): from 28 s (bands at 31 k-points) to 3.2 min (bands at 320 k-points) on 16 vCPUs (Intel Xeon), summing to 6.6 min.", "BoltzTraP2, band interpolation and Boltzmann transport (40 atoms, 16 bands, 170 irreducible k-points): 6 s on 4 vCPUs (AMD EPYC).", "Together these used 1.8 vCPU-hours."]}}